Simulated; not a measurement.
{"subject": "SnO₂ with Ce on 2.08% of the Sn sites (5.7×10²⁰ cm⁻³)", "series": ["Dopants on 2.08% of the Sn sites of SnO₂ (5.7×10²⁰ cm⁻³)", "Ce on Sn in SnO₂"], "host": {"name": "SnO₂", "space_group": "P4_2/mnm", "conventional_vectors_ang": {"a": [4.759, 0.0, 0.0], "b": [0.0, 4.759, 0.0], "c": [0.0, 0.0, 3.201]}, "about": "Its lattice was relaxed beforehand in our DFT code, with r²SCAN.", "conduction_edge_at": "Γ", "valence_edge_at": "Γ"}, "cell": {"about": "One neutral dopant in a periodic cell with the undoped lattice, so the dopants form an ordered array, all of them substitutional, with no pairs, clusters or compensating defects. It doesn't show whether so much can be dissolved, or how much of it would be active in a real sample. In particular, one neutral dopant can't form a negative DX centre by taking another's electron.", "formula": "Sn47O96Ce", "nearest_dopants_apart_ang": 13.5, "vectors_ang": [[-9.519, 9.519, 0.0], [-9.519, -9.519, 0.0], [9.519, 0.0, 9.603]]}, "structure": {"method": "r²SCAN in VASP 6.6.1 (our patched build), on a k-mesh of 3×3×3, through Γ, with our own optimiser. PBEsol first relaxed 6 starts with no symmetry in a cell of 72 atoms: the dopant on its site, with its neighbours moved out or in, with a bond broken in either of two ways, and shaken. r²SCAN then relaxed the lowest few there, each with the symmetry that it nearly had, and the best once more with no symmetry and a bond stretched. The lowest, and up to three others that might be lower at this concentration, were then relaxed in this cell. A form with less symmetry is taken only if it's lower by about 0.03 eV. In r²SCAN, a dopant whose valence differs from the replaced atom's began with a moment, and unless one is given lost it, or was lower without it. A hybrid's own relaxation, which wasn't run, might trap a carrier that this leaves free.", "site": "Sn site, beside 6 O", "point_group": "mmm", "keeps_the_site's_symmetry": true, "dopant's_move_ang": 0.0, "bonds_ang": ["O 2.178", "O 2.178", "O 2.221", "O 2.221", "O 2.221", "O 2.221"], "the_replaced_atom's_bonds_ang": ["O 2.058", "O 2.058", "O 2.067", "O 2.067", "O 2.067", "O 2.067"], "atoms_near_the_dopant_ang": ["Ce 0.000 0.000 0.000", "O 1.540 1.540 0.000", "O -1.540 -1.540 0.000", "O -0.961 0.961 -1.757", "O -0.961 0.961 1.757", "O 0.961 -0.961 -1.757", "O 0.961 -0.961 1.757", "Sn 0.000 0.000 -3.275", "Sn 0.000 0.000 3.276", "O -3.258 1.424 0.000", "O -1.424 3.258 0.000", "O 1.424 -3.258 0.000", "O 3.258 -1.424 0.000", "Sn -2.394 2.394 -1.623", "Sn -2.394 2.394 1.623", "Sn 2.395 -2.394 -1.623", "Sn 2.394 -2.394 1.623", "Sn 2.417 2.417 1.619", "Sn -2.417 -2.417 1.619", "Sn -2.417 -2.417 -1.619", "Sn 2.417 2.417 -1.619", "O 1.463 1.463 3.208", "O -1.463 -1.463 3.208", "O -1.463 -1.463 -3.208", "O 1.463 1.463 -3.208"]}, "lattice_strain": {"method": "r²SCAN in VASP 6.6.1 (our patched build): the doped cell's stress, less the undoped cell's and corrected for the plane waves' cutoff and the forces left on its atoms, over the host's stiffness. This is the strain that would free the cell, to first order, averaged over the dopant's orientations. It includes the free carriers' own effect. The bands below are at the undoped lattice, and the gap's further change is the undoped host's under this strain, in r²SCAN.", "known_error": "Against measured lattices, for 17 dopants in Si, Ge, diamond, GaAs, GaSb and two oxides, the median error in the strain over the dopants' density was 0.25 Å³, or 9%, with every sign right, which passed our check. In those oxides, Nb's in SrTiO₃ was 1% too large, and Sn's in In₂O₃ 37% too small. It has no layered host.", "mean_linear_strain_percent": 0.204, "by_axis_percent": {"across c": 0.177, "along c": 0.259}, "linear_strain_over_the_dopants'_density_ang3": 3.55, "gap's_further_change_eV": -0.073}, "bands": {"method": "Each method is a self-consistent run in VASP 6.6.1 (our patched build) on the structure above, with a Gaussian smearing of 0.08 eV and no spin–orbit coupling. Our own script unfolds its orbitals by projecting them on the host's Bloch states. A doped cell's band edge is where most of the weight of the host's edge state has gone, so the dopant's own states may lie in the gap beyond it. Where the dopant splits degenerate states, an edge or valley is the mean of those that fold onto one k-point of the cell. Changes are from the same cell with no dopant, and an edge's own shift is against the mean potential at the cores of the host's atoms beyond the dopant's neighbours. A share on an atom is that of the weight within all the atoms' spheres. Carriers count as free where over half of their orbital (or 35%, if that gives a whole number of them) lies on the host's few states nearest the edge, or nearly all on its nearest dozen, and the edge itself holds some. Two filled orbitals that share one such state evenly count as one. The plane waves reach 430 eV, with the PAW files Ce_GW, O_GW and Sn_d. The array folds host states near the conduction edge onto each other, and the dopant's self-consistent potential mixes them. The scattering potential is the root-mean-square matrix element between those that first become nearly level, about 1.07 eV from the edge and 0.57 Å⁻¹ apart, times the cell's volume. Where a second band is nearly level at the same wavevector, the mean includes the element with it too, which may be zero by symmetry. In the Born approximation the rate of scattering between them goes as its square. It isn't a mobility, and says nothing of scattering between other states. It's left out where the dopant mixes them strongly with further levels. Levels are from the doped cell's valence edge, and their ranges are over the k-points that were run. The dopant's own are the states with over a quarter of their weight on it, within the energies that were looked at.", "known_error": "For 11 isovalent dopants in tetrahedral hosts and In₂O₃, HSE06's change of gap, with the lattice free, always had the measured sign, and a median error of 0.02 eV, or 18% (15 to 34% in the meta-GGAs). It missed our check on the differences between one host's dopants. In our tests on F in ZnO and Al in Si, a cutoff of 620 eV with finer grids moved the meta-GGAs' change of gap, Fermi level and mass by at most 1%. For Al in 54 atoms of Si, a finer k-mesh moved HSE06's by 3%, 1% and under 1%. The array's shape matters. For 147 dopants in two shapes of cell, scaled to one concentration, r²SCAN's change of gap differed by a median of 0.012 eV (28% of it), and for one in ten by over 0.04 eV, or more than its own size.", "r²SCAN, a meta-GGA": {"k_mesh": "3×3×3, through Γ", "spin": "It was run without spin.", "outcome": "It gives no free carriers.", "undoped_gap_eV": 1.787, "gap_change_eV": 0.129, "conduction_edge": {"shift_eV": 0.124, "weight_kept_percent": 94, "on_the_dopant_percent": 0.2}, "valence_edge": {"shift_eV": -0.005, "weight_kept_percent": 99, "on_the_dopant_percent": 0.0}, "gap_between_the_cell's_filled_and_empty_bands_at_the_k_points_run_eV": 1.916, "dopant's_own_levels": [{"shell": "f", "lies": "in the conduction band", "mean_eV": 2.76, "range_eV": [2.37, 3.2], "filled_percent": 0, "on_the_dopant_percent": 90}], "energies_looked_at_eV": [-1.2, 5.4]}, "TASK, a meta-GGA made for band gaps": {"k_mesh": "3×3×3, through Γ", "spin": "It was run without spin.", "outcome": "It gives no free carriers.", "undoped_gap_eV": 2.654, "gap_change_eV": 0.128, "conduction_edge": {"shift_eV": 0.122, "weight_kept_percent": 95, "on_the_dopant_percent": 0.1}, "valence_edge": {"shift_eV": -0.006, "weight_kept_percent": 99, "on_the_dopant_percent": 0.0}, "gap_between_the_cell's_filled_and_empty_bands_at_the_k_points_run_eV": 2.663, "conduction_band_at_the_level_that_one_electron_for_each_dopant_would_reach": {"slope_over_the_undoped_band's": 0.93, "with_only_the_seven_nearest_put_down_to_the_array": 0.93, "with_the_array's_own_slowing": 0.92, "weight_kept_percent": 80, "on_the_dopant_percent": 7.5, "mostly_in_its_shell": "f", "on_the_replaced_atom_when_undoped_percent": 1.2}, "scattering_potential_for_electrons_eV_ang3": 10.0, "impurity_bands_in_the_gap": [{"mean_eV": 2.66, "range_eV": [2.66, 2.66], "filled_percent": 0, "on_the_dopant_percent": 100, "on_its_neighbours_percent": 0, "can_hold_electrons": 2}], "dopant's_own_levels": [{"shell": "f", "lies": "in the conduction band", "mean_eV": 3.07, "range_eV": [2.66, 3.51], "filled_percent": 0, "on_the_dopant_percent": 92}], "energies_looked_at_eV": [-1.2, 6.3], "notes": ["The cell's own gap is narrower than that between these edges, since other states lie between them."]}, "LAK, a meta-GGA made for gaps and bonding": {"k_mesh": "3×3×3, through Γ", "spin": "It was run without spin.", "outcome": "It gives no free carriers.", "undoped_gap_eV": 2.185, "gap_change_eV": 0.125, "conduction_edge": {"shift_eV": 0.12, "weight_kept_percent": 95, "on_the_dopant_percent": 0.1}, "valence_edge": {"shift_eV": -0.005, "weight_kept_percent": 99, "on_the_dopant_percent": 0.0}, "gap_between_the_cell's_filled_and_empty_bands_at_the_k_points_run_eV": 2.31, "dopant's_own_levels": [{"shell": "f", "lies": "in the conduction band", "mean_eV": 2.45, "range_eV": [2.45, 2.45], "filled_percent": 0, "on_the_dopant_percent": 100}, {"shell": "f", "lies": "in the conduction band", "mean_eV": 3.01, "range_eV": [2.76, 3.47], "filled_percent": 0, "on_the_dopant_percent": 91}], "energies_looked_at_eV": [-1.2, 5.8]}, "no_result": {"HSE06": "It wasn't run in this cell."}, "agreement": "The methods agree on the number of free carriers. At the undoped lattice the gap widens in r²SCAN, TASK and LAK."}, "run_times": ["PBEsol relaxation of a doped cell in VASP, 7 runs (72 atoms): 318 to 2,886 s each on 8 vCPUs (AMD EPYC, Intel Xeon).", "r²SCAN relaxation of a doped cell in VASP, 5 runs (72 to 144 atoms): 692 to 6,585 s each on 32 vCPUs (AMD EPYC, Intel Xeon).", "r²SCAN bands of the doped cell in VASP (144 atoms): 20,907 s on 32 vCPUs (AMD EPYC).", "r²SCAN bands of the undoped cell in VASP (144 atoms): 1,412 s on 32 vCPUs (AMD EPYC).", "TASK bands of the doped cell in VASP (144 atoms): 3,851 s on 32 vCPUs (AMD EPYC).", "TASK bands of the undoped cell in VASP (144 atoms): 2,735 s on 32 vCPUs (Intel Xeon).", "LAK bands of the doped cell in VASP (144 atoms): 16,351 s on 32 vCPUs (AMD EPYC).", "LAK bands of the undoped cell in VASP (144 atoms): 1,776 s on 32 vCPUs (Intel Xeon).", "r²SCAN stress of the doped cell in VASP (144 atoms): 6,665 s on 32 vCPUs (AMD EPYC).", "r²SCAN stress of the undoped cell in VASP (144 atoms): 2,495 s on 32 vCPUs (Intel Xeon)."]}